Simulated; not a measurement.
{"formula": "NaIrIO6", "space_group": "P312", "property": "electric field gradients and quadrupole couplings", "method": {"name": "r²SCAN", "program": "dft", "known_error": "These runs use the DFT code's usual PAW data, as the ground state did."}, "notes": ["The gradients are for atoms at rest. Vzz is the tensor's principal value of largest size. A coupling is the size of eQVzz/h, for the isotope's tabulated quadrupole moment Q (Stone, IAEA, INDC(NDS)-0833, 2021).", "Spin–orbit coupling is left out, which can move the gradients at and beside Ir and I. In our tests it moved some heavy elements' by next to nothing, and Bi's in Bi₂Se₃ by over half.", "The gradient at Ir depends on how its open d shell is filled, which spin–orbit coupling, left out here, can change. In our tests on four salts of Fe with nearly degenerate d orbitals, the splittings were mostly 1.6 to 3 times too large.", "The remaining notes are on the crystal's structure and ground state.", "The magnetic orders were compared without spin–orbit coupling, which is strong on Ir, and can change which is lowest.", "r²SCAN can choose the wrong magnetic order, or give one to a crystal that really has none."], "caution": "Some of these results are doubtful; see the notes after them.", "structure": {"cell": {"a": 5.201, "c": 5.06}, "sites": [["Na", "1a", 0, 0, 0], ["Ir", "1d", "1/3", "2/3", 0.5], ["I", "1f", "2/3", "1/3", 0.5], ["O", "6l", 0.3718, 0.0081, 0.7088]], "relaxed_in": "r²SCAN", "starting_structure": "a calculated one from the Alexandria database"}, "values": {"sites": {"Na": {"Vzz_1e21_V_per_m2": -0.4, "asymmetry": 0.17, "isotope": "23Na", "quadrupole_coupling_size_MHz": 1.01, "highest_NQR_line_MHz": 0.508}, "Ir": {"Vzz_1e21_V_per_m2": -26.0, "asymmetry": 0.31, "Vzz_axis": "at 88° to its shortest bond (to O)", "isotope": "191Ir", "quadrupole_coupling_size_MHz": 514, "highest_NQR_line_MHz": 261}, "I": {"Vzz_1e21_V_per_m2": 11.0, "asymmetry": 0.07, "isotope": "127I", "quadrupole_coupling_size_MHz": 183, "highest_NQR_line_MHz": 54.9}, "O": {"Vzz_1e21_V_per_m2": -14.0, "asymmetry": 0.9, "isotope": "17O", "quadrupole_coupling_size_MHz": 8.64, "highest_NQR_line_MHz": 2.32}}}, "ground_state": {"method": "r²SCAN", "program": "dft", "energy_above_hull_meV_per_atom": 58, "magnetic_order": "antiferromagnetic", "kind_of_order_is_decided_in_this_method": false}, "notes_on_the_results": {"notes": ["By Löwdin's projections in the DFT code, Ir's d orbitals hold 6.93 electrons, and dxy + dx²−y² − (dxz + dyz)/2 − dz² is −0.47, with z along the axis of Vzz. These counts move charge from anions to cations, so they compare only between sites with like neighbours, and to about 0.03 electron. A positive imbalance makes Vzz more positive, but uneven p orbitals, which aren't counted, often outweigh it.", "The gradient at Ir is less sure than the known error says.", "The gradients are those of the magnetic state, whose order, uneven filling of the orbitals or slight distortion can give a site a gradient or an asymmetry that the structure's symmetry forbids. Where it makes a site's atoms differ, the largest is given. Vzz runs from −14.0 to +10.8 at O. An NQR line leaves out the hyperfine field of that order, which would split it.", "Where the asymmetry is near 1, Vzz's sign and axis say little.", "The remaining notes are on the crystal's structure and ground state.", "The magnetic order is undecided, since the lowest states are too close to rank with confidence.", "A distortion to a lower symmetry strains the crystal by up to 1.4% and shifts atoms by up to 0.06 Å, which is averaged out in the structure that is given.", "Without a U, the gap in r²SCAN of a compound with moments on an open d shell can be several times too narrow.", "We don't give the band gap with spin–orbit coupling, which is in doubt."]}, "run_times": {"this_property": ["r²SCAN single point with electric field gradients (18 atoms, 180 k-points, spin-polarised): 2.0 min on 4 vCPUs (Intel Xeon).", "r²SCAN single point (18 atoms, 180 k-points, spin-polarised): 76 s on 16 vCPUs (Intel Xeon).", "Together these used 28 vCPU-minutes."]}}